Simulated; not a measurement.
{"formula": "Ba4SrS5", "space_group": "Immm", "property": "phonon spectrum", "method": {"name": "harmonic phonons by finite displacements in r²SCAN+rVV10", "program": "The DFT code for the forces and phonopy 4.13 for the interpolation, with our own scripts for the force constants and sums", "known_error": "In our tests of r²SCAN on insulators without moments, the highest optical frequency at Γ, without any longitudinal shift, was typically 1.3% from the measured one (91 crystals) and the entropy at 298 K 1.2% (62), with nine in ten within about 6 and 4%, but one soft polar mode was 30% too low."}, "notes": ["The force constants are from frozen waves at 5 distinct wavevectors, on a superlattice that is at least 8 Å across.", "The LO–TO splitting is from Born charges and ε∞ found by perturbation theory with r²SCAN.", "The optical frequencies at Γ are without the shift of the longitudinal modes.", "On a superlattice under 10 Å across the displacements may be off by 5% or more, since it has few of the long waves on which they rest.", "The sums over the modes are given whether or not the crystal survives to each temperature, and leave out anharmonicity and thermal expansion.", "An instability between the calculated wavevectors could be missed, as could a weak one to a uniform strain.", "The Debye temperature is that of a Debye spectrum with the same mean frequency, and can lie far from the usual one, which rests on the sound waves.", "The dispersion's lines are in the reciprocal axes of the conventional cell, and run from Γ up to the wave that doubles the primitive cell. A point with * is interpolated, which is least sure for the lowest branches, and can make a real mode imaginary. At ζ = 0 the longitudinal modes have their shift for that direction. On a superlattice under 10 Å across, a low mode with * can be off by half or more, as one was in our test of HfVGe.", "Wavevectors q are in the reciprocal axes of the conventional cell.", "The remaining notes are on the crystal's structure and ground state.", "The gap in r²SCAN+rVV10 is typically 20 to 30% too narrow, by our tests."], "values": {"has_imaginary_modes": false, "highest_frequency_cm-1": 267, "optical_frequencies_at_gamma_cm-1": [60, 64, 69, 71, 75, 84, 90, 94, 100, 105, 110, 117, 131, 156, 159, 160, 166, 167, 169, 181, 187, 190, 193, 193, 193, 233, 247], "highest_longitudinal_frequency_at_gamma_cm-1": 267, "frequencies_at_zone_boundary_cm-1": {"q = (0, 0, 1)": [31, 33, 44, 46, 61, 63, 65, 71, 81, 84, 88, 90, 108, 118, 129, 132, 156, 161, 165, 166, 168, 168, 184, 188, 193, 194, 212, 217, 253, 264], "q = (0, 1/2, 1/2)": [50, 54, 54, 59, 68, 75, 76, 78, 84, 85, 102, 106, 121, 128, 144, 148, 161, 162, 167, 168, 168, 173, 177, 186, 193, 219, 234, 236, 242, 244], "q = (1/2, 0, 1/2)": [65, 66, 67, 69, 71, 73, 77, 80, 86, 87, 108, 108, 117, 117, 130, 132, 162, 167, 172, 175, 175, 177, 181, 182, 186, 194, 195, 204, 217, 232], "q = (1/2, 1/2, 0)": [79, 80, 80, 81, 82, 85, 85, 88, 91, 105, 109, 110, 126, 136, 138, 146, 165, 176, 176, 177, 178, 179, 183, 188, 194, 196, 204, 222, 223, 239]}, "dispersion_cm-1": {"(ζ, 0, 0)": {"ζ = 0": [0, 0, 0, 60, 64, 69, 71, 75, 85, 91, 94, 100, 105, 110, 117, 131, 159, 160, 166, 167, 169, 181, 187, 188, 190, 193, 193, 233, 247, 265], "ζ = 1/2*": [65, 67, 68, 69, 69, 71, 79, 79, 87, 87, 107, 109, 117, 117, 130, 132, 162, 169, 171, 175, 175, 177, 181, 181, 186, 191, 197, 209, 214, 232], "ζ = 1": [31, 33, 44, 46, 61, 63, 65, 71, 81, 84, 88, 90, 108, 118, 129, 132, 156, 161, 165, 166, 168, 168, 184, 188, 193, 194, 212, 217, 253, 264]}, "(0, ζ, 0)": {"ζ = 0": [0, 0, 0, 60, 64, 69, 71, 75, 85, 91, 94, 100, 106, 110, 117, 146, 155, 159, 160, 166, 167, 181, 187, 189, 190, 193, 193, 233, 247, 265], "ζ = 1/2*": [48, 48, 59, 65, 68, 72, 78, 78, 84, 85, 103, 109, 112, 135, 141, 148, 161, 162, 167, 167, 168, 174, 176, 186, 193, 219, 234, 236, 242, 244], "ζ = 1": [31, 33, 44, 46, 61, 63, 65, 71, 81, 84, 88, 90, 108, 118, 129, 132, 156, 161, 165, 166, 168, 168, 184, 188, 193, 194, 212, 217, 253, 264]}, "(0, 0, ζ)": {"ζ = 0": [0, 0, 0, 60, 64, 69, 71, 75, 85, 91, 94, 100, 105, 110, 118, 131, 155, 160, 166, 167, 169, 181, 187, 190, 191, 193, 193, 233, 244, 267], "ζ = 1/2*": [16, 24, 33, 47, 62, 67, 75, 75, 79, 86, 91, 96, 107, 112, 126, 131, 156, 161, 165, 166, 169, 175, 182, 189, 193, 194, 203, 226, 249, 266], "ζ = 1": [31, 33, 44, 46, 61, 63, 65, 71, 81, 84, 88, 90, 108, 118, 129, 132, 156, 161, 165, 166, 168, 168, 184, 188, 193, 194, 212, 217, 253, 264]}}, "density_of_states": {"bin_width_cm-1": 20, "percent_of_modes": [0, 1, 4, 17, 14, 9, 8, 1, 20, 13, 6, 4, 3, 0]}, "mean_frequency_cm-1": 138, "mean_frequency_by_element_cm-1": {"Ba": 92, "Sr": 108, "S": 181}, "debye_temperature_of_the_mean_frequency_K": 265, "widest_gap_cm-1": 6, "branch_groups": [{"branches": 16, "range_cm-1": [0, 149], "kinetic_energy_percent": {"Ba": 70, "Sr": 17, "S": 12}}, {"branches": 14, "range_cm-1": [155, 267], "kinetic_energy_percent": {"S": 93}}], "zero_point_energy_meV_per_atom": 25.7, "vibrational_free_energy_meV_per_atom": {"50 K": 25, "100 K": 20, "200 K": -3, "298 K": -37, "600 K": -186, "1000 K": -443}, "vibrational_entropy_J_per_K_mol_atoms": {"50 K": 4.8, "100 K": 14.4, "200 K": 28.7, "298 K": 38.1, "600 K": 55.1, "1000 K": 67.8}, "isochoric_heat_capacity_J_per_K_mol_atoms": {"50 K": 9.4, "100 K": 17.9, "200 K": 22.7, "298 K": 23.9, "600 K": 24.7, "1000 K": 24.8}, "isochoric_specific_heat_at_298_K_J_per_g_K": 0.3, "mean_on_site_force_constant_N_per_m": {"Ba": 78, "Sr": 66, "S": 65}, "rms_displacement_along_one_axis_at_298_K_Å": {"Ba": 0.096, "Sr": 0.101, "S": 0.102}, "rms_displacement_along_one_axis_at_0_K_Å": {"Ba": 0.039, "Sr": 0.045, "S": 0.056}, "rms_displacement_by_axis_at_298_K_Å": {"Ba": {"a": 0.096, "b": 0.096, "c": 0.097}, "Sr": {"a": 0.097, "b": 0.109, "c": 0.096}, "S": {"a": 0.101, "b": 0.104, "c": 0.102}}}, "structure": {"cell": {"a": 4.46, "b": 6.33, "c": 22.366}, "sites": [["Ba", "4i", 0, 0, 0.1976], ["Ba", "4i", 0, 0, 0.4012], ["Sr", "2a", 0, 0, 0], ["S", "2d", 0.5, 0, 0.5], ["S", "4j", 0.5, 0, 0.094], ["S", "4j", 0.5, 0, 0.2988]], "relaxed_in": "r²SCAN+rVV10", "starting_structure": "a calculated one from the Alexandria database"}, "ground_state": {"method": "r²SCAN+rVV10", "program": "dft", "energy_above_hull_meV_per_atom": 12, "magnetic_order": "none"}, "notes_on_the_results": {"notes": ["The zone's boundary is listed only where a wave doubles the cell. The softest mode there has 83% of its kinetic energy on Ba and 17% on S, and moves the atoms mostly along b."]}, "run_times": {"this_property": ["r²SCAN+rVV10 single point (10 atoms, 72 k-points): 15 s on 4 vCPUs (AMD EPYC).", "r²SCAN+rVV10 single point, 49 runs: from 6 s to 26 s (both of those: 10 atoms, 72 k-points) on 16 vCPUs, summing to 11 min.", "r²SCAN DFPT permittivity and Born charges with their ground state (10 atoms, 48 k-points, further k-points of its own for the field's response): 19 s on 16 vCPUs (AMD EPYC).", "phonopy, phonon spectrum and thermal properties from given force constants (10 atoms): 3 s on 4 vCPUs (AMD EPYC).", "phonopy, phonon density of states from given force constants (10 atoms): 2 s on 4 vCPUs (AMD EPYC).", "phonopy, phonon dispersion from given force constants (10 atoms): 2 s on 4 vCPUs (AMD EPYC).", "Together these used 3.1 vCPU-hours."]}}